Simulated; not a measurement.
{"formula": "CsBr2F7", "space_group": "P2_1/c", "property": "refractive index and optical absorption", "method": {"name": "r²SCAN by independent particles, moved to HSE06's gap, without excitons, local fields, phonons or spin–orbit coupling", "program": "dft", "known_error": "In our tests on 54 crystals with direct gaps over 1.2 eV, it missed the refractive index measured below the gap by 3% on average, while Abbe numbers were about a quarter too high, and absorption near the edge was often only half the measured."}, "notes": ["The onsets rest on HSE06's gap, which is too narrow in such halides, and leave out excitons, which lower a real edge and so take back part of that error. In our tests on five, that gap lay from 1.5 eV under the measured edge of absorption to 0.3 above it.", "The remaining notes are on the crystal's structure and ground state.", "The gap of a halide in r²SCAN is typically 25 to 35% too narrow, by our tests."], "values": {"refractive_index_at_long_wavelengths": 1.65, "electronic_permittivity": 2.74, "refractive_index_at_589_nm": 1.68, "refractive_index_at_589_nm_by_polarisation": {"along b": 1.64, "perpendicular to the ab plane": 1.67, "along a": 1.73}, "birefringence_at_long_wavelengths": 0.08, "birefringence_at_589_nm": 0.09, "abbe_number": 32, "onset_of_direct_absorption_at_1_per_μm_eV": 4.64, "onset_above_band_gap_eV": 0.07, "onset_of_direct_absorption_at_10_per_μm_eV": 5.99, "direct_absorption_at_589_nm_per_μm": 0, "efficiency_of_an_ideal_solar_cell_0.5_μm_thick_by_direct_absorption_percent": 0.0}, "structure": {"cell": {"a": 7.693, "b": 8.097, "c": 14.321, "beta": 122.62}, "sites": [["Cs", "4e", 0.1231, 0.084, 0.1911], ["Br", "4e", 0.2392, 0.5765, 0.1207], ["Br", "4e", 0.4819, 0.2211, 0.0192], ["F", "4e", 0.0506, 0.5266, 0.1546], ["F", "4e", 0.083, 0.7329, 0.5431], ["F", "4e", 0.2363, 0.1547, 0.8889], ["F", "4e", 0.2703, 0.7219, 0.8471], ["F", "4e", 0.3881, 0.1118, 0.6987], ["F", "4e", 0.4187, 0.0848, 0.0958], ["F", "4e", 0.4648, 0.6167, 0.0807]], "relaxed_in": "r²SCAN", "starting_structure": "a calculated one from the Materials Project"}, "ground_state": {"method": "r²SCAN", "program": "dft", "energy_above_hull_meV_per_atom": 0, "magnetic_order": "none"}, "notes_on_the_results": {"notes": ["Every transition is moved up by 1.35 eV, which makes the least direct gap 4.57 eV, as in HSE06. That is also its band gap.", "The transition across r²SCAN's least direct gap, at Γ, is forbidden or nearly so: its Kane energy 2|p|²/m is under 0.01 eV. The first transition at that point whose mean Kane energy is 1 eV or more lies 1.44 eV higher.", "The polarisations' onsets lie close together: their spread, from where one reaches 1 per μm to where all do, is 0.06 eV.", "Up to 12 eV, the mean ε₂, smoothed by 0.1 eV, has 7 peaks, of which the lowest in energy and the most prominent are 0.38 at 4.8 eV, 6.1 at 6.1 eV, 6.8 at 7.5 eV and 4.7 at 8.3 eV."]}, "run_times": {"this_property": ["HSE06 single point with band energies (40 atoms, 8 k-points, bands at 4 k-points): 28 s on 32 vCPUs (AMD EPYC).", "r²SCAN single point with independent-particle optics (40 atoms, 24 k-points, 12-point k-mesh for the optics, 290 bands, k·p interpolation between the k-points): 40 s on 16 vCPUs (AMD EPYC).", "r²SCAN single point with independent-particle optics (40 atoms, 24 k-points, 1 k-point for the optics, 70 empty bands): 27 s on 16 vCPUs (AMD EPYC).", "Together these used 33 vCPU-minutes."]}}